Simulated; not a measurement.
{"material": "amorphous Ti₅₅N₁₉Zr₁₄Y₁₂", "nominal_atomic_percent": {"N": 19.0, "Ti": 55.0, "Y": 12.0, "Zr": 14.0}, "how_its_cells_were_made": "The learned potential PET-MAD-S 1.6 cooled 6 melts of about 100 atoms (starting temperature 3300 to 3500 K) at 72 to 77 K/ps, with its pressure corrected to DFT's, to 45% of their starting temperature, and then to 300 K in a few ps. VASP, in r²SCAN at one k-point, without spin, then relaxed each glass's atoms and volume at 0 K. Springs keep nitrogen atoms from pairing while a cell is hot, so a real melt might lose that nitrogen as gas. So fast a quench leaves more disorder than a real glass has, and the composition may really crystallise or unmix.", "cell": "Number 3 of 6. One cell's values scatter about the glass's.", "atoms_in_the_cell": {"N": 18, "Ti": 54, "Y": 12, "Zr": 14}, "structure": {"method": "A learned potential's quench, relaxed in r²SCAN by VASP.", "cubic_cell_side_angstrom": 11.99, "positions_angstrom": {"N": [[5.86, 7.56, 7.79], [3.42, 2.94, 9.78], [11.59, 3.3, 2.8], [7.56, 3.13, 10.29], [0.87, 5.12, 9.22], [4.38, 5.99, 4.61], [6.77, 5.35, 6.55], [5.32, 11.43, 6.38], [2.16, 7.47, 6.21], [8.73, 0.31, 10.37], [9.28, 8.34, 6.21], [9.51, 1.93, 7.1], [5.48, 0.88, 2.71], [0.23, 1.08, 0.65], [3.33, 1.61, 1.27], [7.49, 0.3, 4.33], [5.95, 8.98, 10.43], [8.81, 9.76, 3.81]], "Ti": [[5.93, 0.96, 7.61], [3.27, 7.78, 4.49], [0.94, 4.18, 7.4], [0.87, 5.88, 11.14], [10.51, 3.57, 6.2], [11.71, 11.68, 2.05], [5.33, 1.2, 0.7], [10.52, 2.21, 1.28], [8.21, 5.09, 10.29], [7.39, 1.72, 2.79], [3.61, 0.05, 2.86], [1.66, 9.55, 6.08], [10.33, 4.88, 11.91], [8.32, 1.77, 5.47], [3.01, 3.13, 11.86], [7.54, 3.22, 0.42], [1.02, 1.73, 6.5], [3.05, 2.45, 4.97], [3.35, 0.13, 6.83], [5.29, 5.48, 7.91], [3.75, 7.86, 7.4], [2.83, 4.89, 9.41], [6.89, 1.17, 10.22], [11.05, 2.12, 8.35], [0.3, 2.76, 11.38], [6.26, 8.38, 0.37], [2.44, 6.99, 1.67], [5.7, 7.07, 5.76], [9.4, 2.35, 10.54], [10.9, 4.85, 9.14], [0.97, 11.94, 4.55], [4.37, 10.15, 5.09], [10.13, 9.35, 7.6], [3.17, 5.02, 3.33], [7.87, 7.03, 7.38], [4.07, 0.99, 9.7], [4.55, 2.74, 2.62], [9.27, 11.7, 3.58], [0.66, 3.96, 4.49], [3.82, 2.96, 7.66], [10.89, 1.88, 4.01], [8.2, 5.0, 5.24], [0.65, 4.53, 1.53], [6.92, 4.39, 2.77], [8.88, 0.42, 8.32], [3.78, 9.35, 1.52], [10.53, 0.22, 6.1], [10.67, 9.57, 4.9], [1.67, 1.99, 9.31], [6.41, 7.2, 9.74], [5.56, 0.8, 4.77], [11.58, 6.89, 1.46], [10.22, 6.46, 6.32], [3.06, 5.55, 6.17]], "Y": [[8.08, 10.06, 10.22], [2.28, 10.2, 9.36], [11.04, 11.74, 10.97], [3.71, 7.68, 10.75], [0.51, 6.9, 4.57], [9.59, 9.23, 1.66], [10.12, 7.6, 10.43], [6.5, 10.58, 2.7], [7.67, 10.51, 5.87], [5.54, 9.9, 8.22], [7.81, 3.53, 7.89], [0.82, 7.29, 8.14]], "Zr": [[0.16, 11.49, 8.06], [1.49, 9.59, 3.04], [5.44, 3.71, 10.16], [2.19, 0.12, 0.12], [5.0, 10.72, 11.29], [8.42, 0.27, 0.59], [1.43, 2.04, 2.35], [7.99, 6.28, 0.97], [1.01, 8.98, 0.16], [4.92, 5.3, 0.63], [5.46, 6.98, 2.87], [8.36, 7.7, 4.25], [10.02, 4.88, 3.1], [5.48, 4.03, 5.22]]}}, "density": {"method": "The volume that VASP's r²SCAN gave after the learned potential's quench.", "known_error": "Against 31 measured amorphous metals it was 3% high on average, and its root-mean-square error in a change was 9%.", "g_per_cm3": 4.99}, "resistivity": {"method": "Calculated by the Kubo–Greenwood formula, in r²SCAN without spin, by our plane-wave PAW DFT code, at 500 eV on a shifted 3×3×3 mesh. The formula's delta function is broadened to a half-width of 0.1 eV at 1/e of its height. The conductivity is averaged over the axes. The structure is VASP's relaxed one, with no thermal motion, so the temperature enters only by the Fermi function. Spin–orbit coupling, localisation beyond the cell, and a real sample's impurities, voids and surfaces are left out.", "known_error": "It narrowly missed our bar on 93 measured amorphous metals with under 40% of Mn, Fe and Co. It was about 10% low on average, and the root-mean-square error of the logarithm was 26% (32% among films), against 53% for one constant. By a split made afterwards, the 71 that are based on transition metals give 21% against 28%, with 83% of clearly different pairs in the right order, where our bar is 85%. All ten that measure over 300 µΩ cm came out at 0.4 to 0.7 of that. Only one of the 93 held nitrogen, and none was a boride or phosphide of an early transition metal.", "cautions": ["Some of these results are doubtful; see the notes after them."], "at_300_k_microohm_cm": 224.0, "at_other_broadenings_microohm_cm": {"0.05 eV": 233.0, "0.2 eV": 218.0, "0.4 eV": 206.0}, "notes_on_the_results": {"cautions": ["In this cell, the program found no broadening at which the conductivity is level at 300 K.", "The ten checked alloys that were calculated at over 200 µΩ cm came out at 0.5 to 1.4 of their measured values, and mostly too low."]}}, "density_of_states": {"method": "Our sums over the same levels, in r²SCAN without spin, by our plane-wave PAW DFT code, each broadened by exp(−x²/s²) with s = 0.15 eV, and counting both spins.", "known_error": "It wasn't checked against measurements. A measured Sommerfeld coefficient is larger than the bare one, by the electrons' coupling to vibrations and spins.", "at_the_fermi_level_per_ev_and_atom": 0.96}, "run_times": ["r²SCAN ground state and Kubo–Greenwood sums in our DFT code (98 atoms): 260 s on 16 vCPUs (AMD EPYC)."]}